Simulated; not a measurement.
{"formula": "Sr3GeO5", "space_group": "P4/ncc", "property": "Seebeck coefficient against doping and temperature", "of": {"carriers": "holes"}, "method": {"name": "Boltzmann equation at a constant relaxation time, on HSE06's bands with spin–orbit coupling, as our own script fitted them to its levels and r²SCAN's", "program": "The DFT code and BoltzTraP2 26.3.1", "known_error": "In our only tests with gaps over 1 eV in r²SCAN, on three oxides and TiCoSb, whose gaps reach 2.2 eV, it fell short of all 14 measured coefficients, typically by a third. Our checks add no k-points between the lines that a note describes, so a value can occasionally be off by several times what they show, above all where many bands cross near an edge, as in a supercell."}, "notes": ["Each mass is that of one parabolic band with as many holes and the same conductivity or Seebeck coefficient.", "The values without an axis are for grains of all orientations side by side.", "While one sign of carrier conducts, the coefficient depends on how the relaxation time changes with energy, and not on its length. The second set of values has scattering in proportion to the density of states, which in doped crystals missed measurements by more, nearly always falling short, and sometimes had the wrong sign.", "Doping only moves the Fermi level in the static crystal's bands, which is crude at 10²¹ per cm³. Phonon drag and polarons are left out, and whether the crystal can be so doped or so heated isn't calculated.", "The remaining notes are on the crystal's structure and ground state.", "The gap in r²SCAN is typically 20 to 30% too narrow, by our tests."], "caution": "Some of these results are doubtful; see the notes after them.", "values": {"net_doping_per_cm3": [1e+18, 1e+19, 1e+20, 1e+21], "seebeck_coefficient_microvolt_per_K": {"300 K": [804, 605, 407, 209], "600 K": [851, 653, 454, 255], "900 K": [873, 674, 476, 276]}, "seebeck_coefficient_with_scattering_by_density_of_states_microvolt_per_K": {"300 K": [786, 588, 391, 205], "600 K": [865, 666, 468, 272], "900 K": [892, 694, 495, 296]}, "seebeck_coefficient_by_axis_microvolt_per_K": {"a": {"300 K": [796, 598, 399, 200], "600 K": [841, 643, 444, 245], "900 K": [864, 666, 467, 267]}, "c": {"300 K": [885, 686, 488, 288], "600 K": [907, 708, 510, 307], "900 K": [910, 712, 513, 311]}}, "conductivity_over_relaxation_time_1e18_per_ohm_m_s": {"300 K": [0.011, 0.11, 1.1, 11], "600 K": [0.0097, 0.097, 0.97, 9.5], "900 K": [0.0087, 0.087, 0.87, 8.5]}, "conductivity_over_relaxation_time_by_axis_1e18_per_ohm_m_s": {"a": {"300 K": [0.015, 0.15, 1.5, 15], "600 K": [0.012, 0.12, 1.2, 12], "900 K": [0.011, 0.11, 1.1, 10]}, "c": {"300 K": [0.0029, 0.03, 0.3, 3.3], "600 K": [0.0045, 0.045, 0.45, 4.7], "900 K": [0.005, 0.05, 0.5, 5.1]}}, "fermi_level_below_the_valence_band_top_eV": {"300 K": [-0.18, -0.12, -0.06, 0.01], "600 K": [-0.41, -0.29, -0.17, -0.04], "900 K": [-0.65, -0.47, -0.29, -0.1]}, "conductivity_mass_in_electron_masses": {"300 K": [2.5, 2.5, 2.5, 2.6], "600 K": [2.9, 2.9, 2.9, 3.0], "900 K": [3.2, 3.2, 3.3, 3.3]}, "seebeck_mass_in_electron_masses": {"300 K": [11, 11, 11, 10], "600 K": [8.0, 8.0, 8.0, 7.6], "900 K": [6.3, 6.3, 6.3, 6.0]}, "highest_power_factor_over_relaxation_time_1e10_W_per_m_K2_s": {"300 K": 48, "600 K": 62, "900 K": 65}, "doping_at_that_power_factor_per_cm3": {"300 K": 1e+21, "600 K": 1e+21, "900 K": 1e+21}, "seebeck_coefficient_at_that_power_factor_microvolt_per_K": {"300 K": 209, "600 K": 255, "900 K": 276}, "gap_of_these_bands_eV": 4.62}, "structure": {"origin_choice": 2, "cell": {"a": 7.073, "c": 11.117}, "sites": [["Sr", "4c", 0.25, 0.25, -0.0114], ["Sr", "8f", 0.0559, 0.9441, 0.25], ["Ge", "4b", 0.75, 0.25, 0], ["O", "4c", 0.25, 0.25, 0.2079], ["O", "16g", 0.163, 0.5755, 0.4023]], "relaxed_in": "r²SCAN", "starting_structure": "a calculated one from the Materials Project"}, "ground_state": {"method": "r²SCAN", "program": "dft", "energy_above_hull_meV_per_atom": 6, "magnetic_order": "none"}, "notes_on_the_results": {"notes": ["The bands are r²SCAN's, corrected by a fit to HSE06's own levels at 34 k-points. Near the edges the fit misses a point that is left out of it by about 2 meV, on average.", "The bands have a gap of 4.62 eV, against a gap of 3.67 eV in r²SCAN with spin–orbit coupling.", "Within 0.3 eV of their top, the valence bands have maxima at Γ (one valley, shared by 2 bands), at M (one valley, 0.01 eV lower), at Z (one valley, shared by 2 bands, 0.02 eV lower), at Γ (one valley, 0.04 eV lower) and further off at other points. Valleys with a barrier of under 15 meV between them count as one. Where two bands cross, the interpolation can make the crossing look like a valley.", "The sums count the calculated bands' states within 1.2 eV of the band edges, with BoltzTraP2's limit on the Fermi function's argument (fd._FD_XMAX) set to 60. For the second set, our script finds the mean squared velocity at each energy in bins of 0.005 meV, on up to eight randomly shifted k-meshes.", "BoltzTraP2 interpolated the bands from 585 k-points that symmetry leaves distinct, and misses further points near the edges by about 1 meV. The crystal's lattice planes lie up to 11.1 Å apart, so each k-point near a band edge was put on a line of 16 across the zone, at right angles to those planes. As a check, the sums were repeated with lines of half as many, and with a Fourier series that is smoother from one line to the next, each time with other random shifts. That changes the given tables of Seebeck coefficients and conductivities by 2% or less, with a coefficient's size taken as at least 86 μV/K and at most 500.", "The highest power factor is sought among the dopings of 10¹⁷ to 10²¹ per cm³ that give the coefficient the carriers' own sign, and leave the Fermi level within 0.5 eV of the gap. At 300, 600 and 900 K it is still rising at one of those limits.", "The remaining notes are on the crystal's structure and ground state.", "The crystal's relaxation moved far from the starting structure."]}, "run_times": {"this_property": ["r²SCAN+SOC single point with band energies, 6 runs (36 atoms, 16 k-points): from 19 s (bands at 4 k-points) to 96 s (bands at 55 k-points) on 16 vCPUs (Intel Xeon), summing to 7.2 min.", "Gaussian-process model of a hybrid's correction to the bands, 3 runs: 2 to 3 s each on 4 vCPUs (Intel Xeon), summing to 7 s.", "HSE06+SOC single point with band energies, 5 runs (36 atoms, 8 k-points, bands at 6 k-points, light settings): 2.2 to 3.0 min each on 32 vCPUs (Intel Xeon), summing to 13 min.", "r²SCAN+SOC single point with band energies, 8 runs (36 atoms, 16 k-points): from 70 s to 5.0 min (both of those: bands at 51 k-points) on 16 vCPUs (Intel Xeon), summing to 22 min.", "BoltzTraP2, band interpolation and Boltzmann transport, 3 runs (36 atoms, 14 bands): from 14 s (304 irreducible k-points) to 15 s (585 irreducible k-points) on 4 vCPUs, summing to 44 s.", "BoltzTraP2, band interpolation and search for valleys (36 atoms, 14 bands, 182 irreducible k-points): 3 s on 4 vCPUs (Intel Xeon).", "Together these used 15 vCPU-hours."]}}